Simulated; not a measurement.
{"material": "amorphous SiO₂/largely crystalline HfO₂ with an oxide layer of B, at 10.9×10¹⁴ cations/cm²", "family": "thinner and thicker dipole layers between amorphous silica and largely crystalline hafnia", "design": {"dopant": "B", "codopant": null, "share": 50, "cations": 12}, "added_cations_1e14_per_cm2": {"B": 10.88}, "method": "Learned potentials made this structure. NEP89 quenched the two films, and PET-MAD relaxed them, and then, with every mass set to 25 u, melted the middle of the stack at 5000 K, held it at 3200 K for 4.5 ps, cooled it to 1400 K in 9 ps and then to 100 K, and relaxed it. r²SCAN at 500 eV (PAW, Γ point, dipole correction) then relaxed it for up to 12 steps, towards 0.12 eV/Å. Atoms tagged 0 stayed where the potentials put them, and those tagged 2 moved as one body. The undoped stacks' and crystalline oxides' values were calculated beforehand in the DFT code, with the same PAW files. A threshold shift is the vacuum step of a blank, which is the same stack with a layer of HfO₂, less this stack's. The blank's layer has as many cations as this one. What HSE06 adds to the blank is taken from a blank with eight. No cell was tested for whether bonds still join the silica to the hafnia.", "check_against_measurements": "At this dose the method failed its check. With La, Al and Y, mean shifts from the blank were 0.37 V off, where predicting no shift gives 0.29, though the three came out in the measured order. From the stack with no layer, which wasn't the check's zero, they were 0.20 V off. The measured values were interpolated or scaled from other doses, and the other elements and quantities are unchecked at this one. No measured shift was compared for B.", "limits": "There is no silicon channel, gate metal or fixed charge, and the layer was put at the interface by hand. The potentials have no explicit long-range electrostatics. PET-MAD's energies favour large dipoles more than r²SCAN's do, so it probably exaggerates differences between layers. The slab's free faces can set its gap. The melt's height is fixed by an assumed volume for each oxide, which the added thickness mostly repeats.", "note": "This is one small glass. Its step scatters from glass to glass by 0.6 to 1.2 V, depending on the layer, so only the mean of many is a prediction. A state's shares are as the DFT code divides it among the atoms, and another division would give other shares.", "zero_of_the_shifts": "The blank only adds HfO₂ to HfO₂, which should shift nothing, yet its vacuum step lies 0.41 ± 0.05 V from that of the stack with no layer, for an unknown cause. So the zero of these shifts is unsure by about that much, and those from the blank were mostly more negative than the measured ones. This layer's mean shift is negative from the blank and positive from the stack with no layer, so the calculation doesn't show which way it moves a threshold.", "threshold_shift_of_all_cells_V": {"mean": -0.184, "standard_error": 0.105, "cells": 127, "mean_from_the_stack_with_no_layer": 0.22}, "r2SCAN": {"vacuum_step_hafnia_less_silica_eV": 0.13, "slab_gap_eV": 4.264, "highest_filled_state_shares": {"Si": 0.0, "O": 0.95, "Hf": 0.03, "B": 0.01}, "lowest_empty_state_shares": {"Si": 0.0, "O": 0.4, "Hf": 0.59, "B": 0.0}, "threshold_shift_V": -0.87, "largest_force_left_eV_per_angstrom": 0.071, "dopants": {"B": {"effective_coordination_number": 3.0, "oxygen_bond_angstrom": 1.379, "share_of_its_oxygens_on_Si": 0.31, "share_of_its_oxygens_on_Hf": 0.52}}, "Si_O_Si_bridges": 40, "oxygens_on_one_Si": 16, "O_O_bonds": 0}, "structure_from_the_learned_potentials": {"cell_angstrom": [10.5, 10.5, 31.0], "elements": "Si O O Si Si Si Si O O Si Si O Si O O O O O O Si O O Si O O O O Si O Si O Si O O O O O O Si O O O Si O Si O Si Si O Si O Si Si O O Si O O O O O O O Si O Si O O O O O O O O O O Hf O O O O O O Hf Hf O Hf Hf Hf Hf O Hf O O Hf Hf Hf O O O O O O Hf Hf O O O O O O O Hf O O Hf O O O O O Hf O Hf O O O O O O O Hf O Hf O Hf Hf O O O Hf O Hf Hf O O O B O O B O O O B B O O O B O B O O B B O B B O O B B O", "tags": "111001111100101010001101100110101000101010111000011100101001101101110101111211211211111112111211211121221121112122111221211122121221121121112211111111111111111111111111111111", "positions_angstrom": [[10.433, 10.111, 15.371], [2.96, 2.307, 13.017], [3.438, 7.943, 11.82], [3.596, 3.694, 6.816], [5.059, 10.08, 8.636], [9.115, 3.346, 12.081], [3.351, 5.472, 18.401], [9.547, 9.781, 12.273], [9.526, 0.571, 14.464], [1.955, 7.336, 11.834], [6.963, 6.134, 8.404], [6.933, 4.547, 8.694], [0.324, 9.919, 11.268], [4.485, 0.013, 5.426], [5.274, 1.708, 17.359], [4.47, 0.942, 7.94], [1.549, 0.414, 11.694], [0.477, 1.61, 8.083], [4.698, 9.013, 7.488], [1.615, 8.083, 7.275], [1.741, 7.06, 13.556], [10.254, 5.822, 9.54], [4.222, 6.594, 6.769], [8.42, 3.577, 13.515], [8.04, 3.668, 10.905], [10.227, 4.294, 7.425], [6.672, 10.283, 8.803], [4.474, 9.166, 11.498], [5.232, 2.794, 14.33], [5.058, 1.201, 6.423], [9.628, 1.804, 12.043], [3.952, 9.093, 6.025], [10.129, 10.418, 9.911], [4.401, 7.62, 5.488], [2.312, 8.982, 6.066], [0.42, 6.954, 7.203], [7.994, 6.734, 14.42], [8.428, 6.353, 7.701], [4.284, 3.16, 9.839], [5.656, 6.439, 7.512], [0.935, 8.406, 11.222], [4.059, 3.789, 8.364], [2.976, 1.188, 11.842], [3.345, 1.966, 10.452], [7.211, 3.247, 9.602], [4.502, 2.638, 5.972], [7.608, 0.792, 7.904], [0.862, 3.185, 7.9], [8.03, 2.126, 8.775], [6.661, 7.145, 11.324], [4.204, 4.506, 10.719], [0.737, 4.869, 10.408], [9.959, 5.845, 7.942], [2.048, 3.235, 6.8], [8.103, 6.992, 12.034], [10.395, 0.1, 8.337], [6.881, 7.068, 9.727], [1.39, 3.783, 9.327], [3.802, 5.15, 6.168], [4.312, 9.588, 9.948], [4.063, 0.026, 12.28], [8.996, 0.065, 7.475], [7.401, 1.0, 13.119], [3.824, 3.407, 13.869], [0.916, 9.347, 8.076], [8.943, 0.628, 12.934], [5.792, 2.577, 9.992], [5.951, 8.558, 11.733], [6.688, 1.162, 6.588], [1.796, 5.893, 11.148], [2.917, 7.122, 7.684], [6.408, 7.441, 17.325], [3.794, 7.373, 22.134], [4.163, 4.754, 13.041], [9.384, 10.168, 20.912], [6.789, 0.238, 25.574], [7.099, 2.346, 14.575], [0.895, 2.937, 15.76], [8.719, 6.014, 23.934], [9.503, 3.698, 18.326], [9.755, 5.481, 20.658], [9.983, 3.974, 23.193], [3.693, 6.583, 17.29], [8.334, 1.295, 19.772], [4.773, 7.896, 16.311], [4.973, 8.433, 19.789], [0.898, 3.361, 19.006], [5.577, 6.6, 20.79], [0.04, 2.335, 22.011], [5.317, 5.814, 24.444], [9.21, 7.651, 21.779], [5.638, 2.348, 22.664], [3.588, 6.226, 19.884], [3.629, 9.406, 24.402], [5.665, 10.144, 20.773], [10.352, 5.875, 22.563], [7.656, 7.592, 23.228], [3.81, 9.975, 21.67], [6.178, 4.631, 20.379], [0.775, 0.597, 16.312], [6.701, 4.816, 25.418], [8.774, 1.444, 17.804], [0.421, 7.515, 23.698], [5.549, 9.857, 24.384], [3.078, 8.292, 20.439], [6.78, 8.367, 21.491], [7.463, 2.681, 23.484], [6.259, 6.112, 22.641], [1.368, 3.644, 20.943], [4.211, 2.89, 21.225], [2.041, 2.478, 23.319], [1.151, 8.695, 20.924], [2.793, 0.549, 23.146], [6.115, 7.885, 24.554], [7.294, 6.739, 19.536], [8.481, 8.486, 20.016], [2.528, 9.553, 18.798], [6.434, 0.27, 22.767], [4.675, 4.101, 23.421], [6.465, 1.661, 20.814], [3.562, 6.546, 24.946], [2.861, 3.963, 22.381], [10.02, 6.553, 13.265], [0.921, 10.477, 19.76], [8.598, 9.272, 23.845], [9.942, 0.806, 23.289], [10.342, 1.723, 19.936], [8.954, 2.402, 25.523], [10.013, 9.374, 18.599], [1.89, 5.64, 22.911], [4.509, 1.292, 23.97], [8.205, 4.601, 19.825], [4.521, 0.851, 19.491], [8.231, 0.93, 24.404], [8.706, 7.662, 18.02], [10.27, 9.312, 22.643], [8.355, 4.057, 24.619], [9.562, 9.047, 16.236], [1.479, 0.813, 21.51], [8.712, 2.993, 21.042], [2.512, 7.673, 23.702], [1.508, 9.604, 23.45], [3.476, 0.607, 17.784], [5.317, 2.792, 19.358], [4.266, 4.144, 18.392], [7.745, 5.433, 17.662], [5.647, 7.106, 14.723], [7.422, 6.841, 17.991], [1.822, 4.949, 18.292], [7.927, 3.372, 16.45], [1.518, 4.028, 15.186], [10.463, 4.182, 11.654], [3.045, 8.348, 15.206], [1.925, 1.668, 18.636], [7.489, 4.69, 16.534], [6.748, 6.359, 14.86], [2.868, 1.558, 16.078], [7.308, 2.955, 18.756], [5.748, 5.924, 11.817], [5.775, 0.654, 16.612], [6.798, 0.761, 15.778], [8.456, 2.777, 17.713], [0.889, 9.127, 14.458], [6.724, 5.118, 15.503], [1.552, 1.718, 16.015], [9.452, 8.73, 17.533], [4.96, 9.964, 16.733], [1.953, 8.291, 14.519], [8.657, 6.745, 13.246], [0.728, 5.105, 14.753], [2.851, 4.038, 15.0], [4.708, 5.057, 11.846], [0.608, 6.144, 13.914], [7.283, 10.005, 19.446]]}, "structure_after_r2SCAN": {"cell_angstrom": [10.5, 10.5, 31.0], "elements": "Si O O Si Si Si Si O O Si Si O Si O O O O O O Si O O Si O O O O Si O Si O Si O O O O O O Si O O O Si O Si O Si Si O Si O Si Si O O Si O O O O O O O Si O Si O O O O O O O O O O Hf O O O O O O Hf Hf O Hf Hf Hf Hf O Hf O O Hf Hf Hf O O O O O O Hf Hf O O O O O O O Hf O O Hf O O O O O Hf O Hf O O O O O O O Hf O Hf O Hf Hf O O O Hf O Hf Hf O O O B O O B O O O B B O O O B O B O O B B O B B O O B B O", "tags": "111001111100101010001101100110101000101010111000011100101001101101110101111211211211111112111211211121221121112122111221211122121221121121112211111111111111111111111111111111", "positions_angstrom": [[10.478, 10.203, 15.417], [2.956, 2.316, 13.098], [3.446, 7.991, 11.827], [3.596, 3.694, 6.816], [5.059, 10.08, 8.636], [9.13, 3.428, 12.1], [3.291, 5.686, 18.459], [9.571, 9.881, 12.308], [9.564, 0.662, 14.518], [1.966, 7.378, 11.842], [6.963, 6.134, 8.404], [6.933, 4.547, 8.694], [0.336, 9.97, 11.29], [4.485, 0.013, 5.426], [5.239, 1.901, 17.437], [4.47, 0.942, 7.94], [1.571, 0.464, 11.692], [0.477, 1.61, 8.083], [4.698, 9.013, 7.488], [1.615, 8.083, 7.275], [1.734, 7.133, 13.561], [10.268, 5.84, 9.532], [4.222, 6.594, 6.769], [8.402, 3.701, 13.508], [8.082, 3.69, 10.885], [10.227, 4.294, 7.425], [6.672, 10.283, 8.803], [4.475, 9.213, 11.495], [5.243, 2.926, 14.356], [5.058, 1.201, 6.423], [9.675, 1.898, 12.116], [3.952, 9.093, 6.025], [10.144, 10.438, 9.917], [4.401, 7.62, 5.488], [2.312, 8.982, 6.066], [0.42, 6.954, 7.203], [7.944, 6.979, 14.383], [8.428, 6.353, 7.701], [4.328, 3.228, 9.858], [5.656, 6.439, 7.512], [0.938, 8.452, 11.246], [4.059, 3.789, 8.364], [2.989, 1.246, 11.88], [3.363, 2.09, 10.529], [7.229, 3.255, 9.605], [4.502, 2.638, 5.972], [7.608, 0.792, 7.904], [0.862, 3.185, 7.9], [8.03, 2.126, 8.775], [6.676, 7.203, 11.327], [4.373, 4.642, 10.64], [0.759, 4.902, 10.404], [9.959, 5.845, 7.942], [2.048, 3.235, 6.8], [8.141, 7.092, 11.994], [10.395, 0.1, 8.337], [6.849, 7.057, 9.729], [1.39, 3.783, 9.327], [3.802, 5.15, 6.168], [4.287, 9.617, 9.942], [4.081, 0.077, 12.274], [8.996, 0.065, 7.475], [7.436, 1.1, 13.183], [3.809, 3.474, 13.89], [0.916, 9.347, 8.076], [8.978, 0.723, 12.994], [5.812, 2.584, 10.005], [5.964, 8.625, 11.695], [6.688, 1.162, 6.588], [1.824, 5.942, 11.126], [2.917, 7.122, 7.684], [6.382, 7.665, 17.364], [3.717, 7.596, 22.195], [4.117, 4.76, 12.962], [9.31, 10.392, 20.963], [6.707, 0.468, 25.634], [7.103, 2.472, 14.618], [0.888, 3.033, 15.73], [8.637, 6.244, 23.994], [9.445, 3.93, 18.364], [9.678, 5.702, 20.713], [9.901, 4.204, 23.252], [3.641, 6.819, 17.368], [8.27, 1.504, 19.804], [4.745, 8.11, 16.373], [4.895, 8.653, 19.857], [0.824, 3.576, 19.066], [5.511, 6.812, 20.852], [-0.045, 2.569, 22.076], [5.235, 6.044, 24.503], [9.135, 7.878, 21.843], [5.557, 2.595, 22.723], [3.536, 6.422, 19.948], [3.547, 9.636, 24.462], [5.59, 10.377, 20.843], [10.27, 6.109, 22.634], [7.574, 7.822, 23.287], [3.734, 10.198, 21.723], [6.118, 4.837, 20.444], [0.862, 0.686, 16.325], [6.619, 5.046, 25.477], [8.728, 1.673, 17.837], [0.339, 7.745, 23.758], [5.467, 10.087, 24.443], [3.006, 8.496, 20.495], [6.708, 8.587, 21.541], [7.381, 2.911, 23.544], [6.185, 6.338, 22.696], [1.297, 3.856, 21.0], [4.134, 3.123, 21.284], [1.959, 2.707, 23.378], [1.084, 8.922, 20.98], [2.711, 0.779, 23.206], [6.033, 8.115, 24.614], [7.216, 6.954, 19.578], [8.402, 8.705, 20.081], [2.466, 9.774, 18.865], [6.352, 0.5, 22.826], [4.593, 4.331, 23.48], [6.406, 1.899, 20.872], [3.48, 6.776, 25.005], [2.78, 4.19, 22.445], [9.998, 6.668, 13.302], [0.858, 10.697, 19.826], [8.516, 9.502, 23.905], [9.86, 1.036, 23.349], [10.274, 1.939, 19.975], [8.872, 2.631, 25.583], [9.942, 9.599, 18.666], [1.808, 5.87, 22.971], [4.427, 1.522, 24.03], [8.148, 4.819, 19.87], [4.442, 1.088, 19.57], [8.149, 1.16, 24.464], [8.679, 7.845, 18.096], [10.191, 9.546, 22.711], [8.273, 4.287, 24.678], [9.622, 9.154, 16.305], [1.392, 1.038, 21.57], [8.648, 3.21, 21.083], [2.43, 7.903, 23.761], [1.426, 9.834, 23.51], [3.418, 0.818, 17.872], [5.265, 3.025, 19.419], [4.214, 4.365, 18.427], [7.679, 5.643, 17.694], [5.612, 7.346, 14.771], [7.378, 7.045, 18.047], [1.762, 5.166, 18.348], [7.879, 3.59, 16.476], [1.496, 4.135, 15.169], [10.478, 4.263, 11.666], [3.056, 8.464, 15.174], [1.862, 1.906, 18.658], [7.44, 4.912, 16.553], [6.714, 6.596, 14.866], [2.907, 1.749, 16.11], [7.255, 3.177, 18.79], [5.796, 6.011, 11.948], [5.717, 0.851, 16.681], [6.754, 0.933, 15.848], [8.399, 3.009, 17.752], [0.88, 9.205, 14.467], [6.71, 5.355, 15.504], [1.586, 1.849, 16.02], [9.438, 8.9, 17.61], [4.894, 10.167, 16.793], [1.954, 8.386, 14.517], [8.645, 6.898, 13.238], [0.693, 5.21, 14.772], [2.828, 4.182, 14.967], [4.766, 5.131, 11.845], [0.585, 6.249, 13.936], [7.209, 10.227, 19.509]]}, "run_times": ["melt and quench of 2 cells with the learned potential PET-MAD, 64 runs (174 atoms): 2,327 to 4,877 s each on 4 vCPUs (AMD EPYC, Intel Xeon).", "r²SCAN relaxation, 128 runs (174 atoms): 106 to 581 s each on 16 vCPUs (AMD EPYC, Intel Xeon).", "HSE06 single point, 4 runs (174 atoms): 406 to 969 s each on 16 vCPUs (AMD EPYC, Intel Xeon)."]}